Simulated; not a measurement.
{"property": "capture of carriers at a defect's level", "host": "4H-SiC", "formula": "SiC", "space_group": "P6_3mc", "defect": "an interstitial O next to an interstitial O", "symbol": "O_i–O_i", "level": "(+2/+1)", "series": ["Capture at the levels of O_i–O_i in 4H-SiC", "Capture at the (+2/+1) level of O_i in 4H-SiC, alone and with a neighbouring defect"], "method": "Every value is calculated by DFT, and not measured, in our plane-wave PAW DFT code. Each is under its method's name: the screened hybrid HSE06; DD-r²SCAN, which is r²SCAN with a share of 1/ε∞ = 0.151 of unscreened exact exchange; the middle-range hybrid HISS; or plain r²SCAN, whose gap is too narrow. The cell has 160 sites, on r²SCAN's lattice, with a shifted 2×2×2 k-mesh and smooth cutoffs centred on 510 eV (HSE06 and HISS) and 540 eV (DD-r²SCAN and r²SCAN). Each charge's start came from a search of many sites, shapes and spins in r²SCAN and HSE06, on an earlier build, or from further HSE06 relaxations that bettered it. HSE06 relaxed those starts. To find two states that a downhill path joins, one charge's structure is then given the other charge and relaxed. Each method relaxed both states at those spins, and followed each along the line through the minima, with closed shells kept unpolarised. Lower electronic states were searched for at both minima's structures, and not at the other points. The points take a looser SCF tolerance than the default, which moved a test's energy by under 0.2 meV. Where the carrier leaves its orbital on the defect, the difference of the two curves is extended as a straight line. Levels have Kumagai and Oba's correction (Phys. Rev. B 89, 195205), and count from that method's own band edges. The ions beyond the cell are added, as a second vibration that a point charge displaces, to the relaxation energies, Huang–Rhys factors, light, barriers and cross-sections. Cross-sections follow Alkauskas, Yan and Van de Walle (Phys. Rev. B 90, 075202), on each method's anharmonic curves. All take HSE06's electron–phonon coupling with the bands within 26 meV of the edge, uncorrected for the cell's charge, and a point charge's Sommerfeld factor at HSE06's harmonic mean mass. That analysis is by our own code. There is no spin–orbit coupling, dispersion term, vibrational entropy or narrowing of the gap by vibrations.", "lab_check": {"result": "This kind missed most of the marks that were set before it was compared with measurements. Only its levels passed. The figures are HSE06's, mostly for Si, Ge and GaN, and no gate oxide or silicon nitride was checked.", "levels": "Passed in HSE06 and DD-r²SCAN, and missed in the other two. 55 of 57 were found, and missed by 0.13 eV on average (10% of the gap), and by up to 0.67. DD-r²SCAN's missed by 0.13, HISS's by 0.18 and r²SCAN's by 0.28. Differences within a host missed by 0.14 eV, which is 90% of their mean size, though those over 0.2 eV had the right sign in 93% of pairs. The only three in oxides (Ga₂O₃ and ZnO) were all about 0.4 eV too shallow (34 to 71% of their depth). HSE06's gaps of GaN and AlN are 8% too narrow, and the other hybrids' 5 to 16% too wide. Oxides' gaps may be further off.", "relaxation_energies": "Missed. 20 were too large by 0.17 eV on average (53% of the measured mean), as an offset and not a factor, and the other hybrids' were larger still. In GaN about 0.07 eV of that comes from how the measured ones are defined. Changes within a host were good to 28%, and those over 0.1 eV had the right sign in 96% of pairs. Ten phonon energies were 37% too low, largely as they leave out the ions beyond the cell.", "light": "Missed. All 16 energies were too low, by 0.45 eV on average (17%; DD-r²SCAN's missed by 12% and HISS's by 11%) and by up to 1.3 in ZnO, though changes over 0.2 eV within a host all had the right sign. Ten widths in GaN were within 11% on average, but their order was unreliable.", "cross_sections": "Missed badly. 30 of 44 got a value. The 16 that release under three times their relaxation energy were off by a median factor of 10, and by up to 10⁵. The other 14 were off by a median factor of about 6,000, and by up to 10¹⁰ or more, nearly all too low, as were all 7 at attractive centres.", "barriers": "Missed. The cross-sections' own had a value for only 11, which missed by 0.02 eV on average, or as much as their size. Of the 16 classical barriers on the curves, 8 were under 0.1 eV, and the rest were 0.12 to 2.3 eV. So a high barrier or a small cross-section here doesn't show that the real capture is slow."}, "known_error": "A random sample, of 69 levels of 25 defects, was repeated in HSE06 in a cell about twice as large, at one k-point. In gaps over 2 eV the levels moved by 0.3% of the gap on average, the relaxation energies by 1.5% of their mean and the barriers by 5% of theirs. In narrower gaps those were 1.3%, 7% and 27%, the last mostly in a few cases. Cross-sections typically moved under twofold, but at worst by over 10⁵ (in Ge). By the later, fuller set of those repeats, about one in nine distances between the minima, and one in seven Huang–Rhys factors, moved by 10% or more. Searching 26 crossings in all coordinates changed their barriers by about 20% of their mean, and lowered 5 by over 0.1 eV. In a small cell, VASP's HSE06 repeated 172 sums of the two relaxation energies to 0.3% of their mean in the wider gaps, and to 0.5% in the narrower. In one more it ended in another electronic state, and was 55% higher. A barrier that rests on an extended curve is rough. Searching 61 defects again, with three times the random moves, found a lower state at 7 of their 183 stable charges (4%).", "definitions": "Q is the mass-weighted distance along the straight line from the higher charge's minimum (x = 0) to the lower's (x = 1). A charge's relaxation energy is its energy at the other's structure above its own minimum. Its phonon energy is from the cell's curvature along Q about that minimum, and its Huang–Rhys factor counts the phonons in its relaxation. A barrier on the curves is the least classical energy at which the two states meet, with the carrier at its band's edge. Tunnelling or a crossing off the line can make a real activation energy far lower, and a repulsive centre's field adds to it. Marcus's is (released − λ)²/4λ, for the mean relaxation energy λ, where the two are within twofold. A capture is inverted if it releases more than the final charge's relaxation energy. Light's energies are vertical ones, between the level and that band's edge. They're given where they lie in the gap and both charges keep the carrier on the defect, and don't show that it glows. A width is at half height, for a Gaussian. It takes one vibration along the line for all those in the cell, and so is narrower than they would give wherever soft and stiff ones both take part. A cross-section is for direct capture by many phonons alone, into one final structure, and is the coefficient over √(3kT/m), with the density-of-states mass. It leaves out capture through excited or hydrogen-like states, other vibrations, Auger capture and light, so a real one can be far larger. The carrier is taken to be in its band, though many oxides trap holes by themselves. A host's atom between the sites, with an empty site beside it, has sometimes just swung aside by about 1 Å, with its bonds whole. A small v is a vacancy.", "notes_with_values_in_HSE06_unless_they_name_another_method": ["Some of these results are doubtful; see the notes after them."], "band_gap_eV": {"HSE06": 3.14, "DD-r²SCAN": 3.5, "HISS": 3.68, "r²SCAN": 2.61}, "level_above_valence_band_eV": {"HSE06": 0.74, "DD-r²SCAN": 0.67, "HISS": 0.91, "r²SCAN": 0.2}, "distance_between_the_minima_u½Å": {"HSE06": 2.49, "DD-r²SCAN": 2.42, "HISS": 2.52, "r²SCAN": 2.33}, "longest_move_of_an_atom_Å": {"HSE06": 0.52, "DD-r²SCAN": 0.5, "HISS": 0.52, "r²SCAN": 0.49}, "part_of_each_relaxation_energy_from_ions_beyond_the_cell_eV": 0.09, "states": [{"charge": 2, "net_spin_μB": 0, "structure_in_HSE06": "One O lies 0.98 Å from a 4-fold site of Si, with 2 C at 1.48 to 1.56 Å and 1 Si at 1.65 Å. One O lies 0.85 Å from a 4-fold site of C, with 1 C at 1.40 Å and 2 Si at 1.72 to 1.73 Å. Those two atoms are 2.09 Å apart. Of the host's other atoms, these have drawn apart: Si–C from 1.89 to 2.85 Å and Si–C from 1.90 to 2.75 Å.", "relaxation_energy_eV": {"HSE06": 0.99, "DD-r²SCAN": 0.92, "HISS": 1.17, "r²SCAN": 0.71}, "phonon_energy_meV": {"HSE06": 66, "DD-r²SCAN": 63, "HISS": 74, "r²SCAN": 54}, "Huang_Rhys_factor": {"HSE06": 14.0, "DD-r²SCAN": 14.0, "HISS": 15.0, "r²SCAN": 12.0}}, {"charge": 1, "net_spin_μB": 1, "structure_in_HSE06": "One O lies between the sites, with 1 C at 1.41 Å and 1 Si at 1.58 Å. One O lies 0.89 Å from a 4-fold site of C, with 1 C at 1.39 Å and 2 Si at 1.70 to 1.71 Å. Those two atoms are 2.29 Å apart. Of the host's other atoms, these have drawn apart: Si–C from 1.89 to 2.52 Å, Si–C from 1.89 to 2.61 Å and Si–C from 1.90 to 2.71 Å.", "relaxation_energy_eV": {"HSE06": 1.88, "DD-r²SCAN": 2.08, "HISS": 2.26, "r²SCAN": 1.81}, "phonon_energy_meV": {"HSE06": 55, "DD-r²SCAN": 56, "HISS": 58, "r²SCAN": 55}, "Huang_Rhys_factor": {"HSE06": 34.0, "DD-r²SCAN": 36.0, "HISS": 38.0, "r²SCAN": 32.0}}], "electron_capture": {"reaction": "O_i–O_i(+2) + e⁻ → O_i–O_i(+1)", "centre": "attractive", "energy_released_eV": {"HSE06": 2.4, "DD-r²SCAN": 2.83, "HISS": 2.77, "r²SCAN": 2.41}, "barrier_rests_on_an_extended_curve_in": "HSE06, DD-r²SCAN and r²SCAN", "barrier_on_the_curves_eV": {"HSE06": "0.0 to 0.4, by where the extension begins", "DD-r²SCAN": "0.1 to 0.5, by where the extension begins", "HISS": "not found, as the level stops moving", "r²SCAN": "0.0 to 0.2, by where the extension begins"}, "Marcus's_barrier_eV": {"HSE06": 0.16, "HISS": 0.16}, "emitted_light_eV": {"HSE06": 0.52, "DD-r²SCAN": 0.75, "HISS": 0.51, "r²SCAN": 0.6}, "no_cross_section": "The curves give none."}, "hole_capture": {"reaction": "O_i–O_i(+1) + h⁺ → O_i–O_i(+2)", "centre": "repulsive", "energy_released_eV": {"HSE06": 0.74, "DD-r²SCAN": 0.67, "HISS": 0.91, "r²SCAN": 0.2}, "barrier_on_the_curves_eV": {"HSE06": 0.04, "DD-r²SCAN": 0.04, "HISS": 0.04}, "Marcus's_barrier_eV": {"HSE06": 0.09, "HISS": 0.09}, "absorbed_light_that_frees_the_carrier_eV": {"HSE06": 2.62, "DD-r²SCAN": 2.75, "HISS": 3.17, "r²SCAN": 2.01}, "doubts_on_the_cross_section": "In HSE06, DD-r²SCAN and HISS the curves cross close to the minimum at which the coupling was taken, where a coupling that is linear in the move vanishes, so the cross-section may be off tenfold or more, mostly by being too small. With the coupling at O_i–O_i(+2) instead, HSE06 gives 2.2e-18 cm², though that coupling may be another orbital's.", "direct_multiphonon_cross_section_at_300_K_cm²": {"HSE06": 9.8e-21, "DD-r²SCAN": 9.2e-21, "HISS": 8.5e-21, "r²SCAN": 3.6e-22}, "its_range_among_the_hybrids_in_decades": 0.1, "in_HSE06": {"coupling_eV_per_u½Å": 0.0056, "coupling_taken_at": "O_i–O_i(+1)", "Sommerfeld_factor_at_300_K": 0.0028, "coefficient_at_300_K_cm³_per_s": 8.9e-14, "cross_section_cm²": {"150 K": 1.4e-21, "450 K": 2.5e-20}, "its_activation_energy_near_300_K_eV": 0.07}}, "agreement_between_methods": {"the_level_lies": {"in the gap's lower half": "HSE06, DD-r²SCAN, HISS and r²SCAN"}, "the_electron's_capture_is": {"inverted": "HSE06, DD-r²SCAN, HISS and r²SCAN"}, "the_hole's_capture_is": {"not inverted": "HSE06, DD-r²SCAN, HISS and r²SCAN"}, "range_of_λ_among_the_hybrids_as_percent_of_its_mean": 18}, "atoms_in_HSE06": {"orbital_that_takes_the_carrier": "By Löwdin's projections at x = 0.4 and one k-point, which can make like atoms differ, it has 54% on C1 (mostly p), 12% on O2 (mostly p) and 6% on Si1 (mostly p), and 3% on the half of the atoms that is furthest from the defect.", "bonds_and_near_distances_that_change_most_Å_from_+2_to_+1": ["C1–O2 1.557 → 2.274", "Si1–O2 1.650 → 1.581", "C2–O2 1.476 → 1.413", "Si4–C1 1.869 → 1.808", "Si5–C1 1.869 → 1.808", "C2–Si6 1.927 → 1.873"], "columns": "atom | place at x = 0, in Å from the defect's middle | move to x = 1, in Å | moments at x = 0 and 1, in μB | Bader charges likewise", "nearest_atoms": ["O1 | -0.24 -0.14 -1.01 | 0.03 0.02 -0.01 | 0.00 0.07 | -1.53 -1.58", "O2 | 0.24 0.14 1.01 | 0.12 0.07 0.17 | 0.00 0.04 | -1.30 -1.46", "C1 | -0.90 -0.52 0.18 | -0.30 -0.17 -0.39 | 0.00 0.55 | -0.39 -0.92", "C2 | 0.67 0.38 2.40 | 0.10 0.06 0.10 | 0.00 0.01 | -1.55 -1.56", "Si1 | 1.12 0.65 -0.30 | -0.06 -0.03 0.11 | 0.00 0.02 | 3.05 3.08", "Si2 | -0.67 -0.39 -2.66 | 0.02 0.01 0.00 | 0.00 0.02 | 2.97 2.97", "Si3 | -0.87 -0.50 3.00 | 0.06 0.04 -0.06 | 0.00 0.01 | 2.89 2.89", "Si4 | -2.44 0.50 0.42 | -0.01 -0.03 -0.06 | 0.00 0.05 | 2.87 2.88", "Si5 | -0.78 -2.37 0.42 | -0.03 0.01 -0.05 | 0.00 0.05 | 2.88 2.88", "Si6 | 0.77 2.26 2.82 | 0.03 0.02 0.05 | 0.00 0.00 | 2.85 2.87"]}, "curves_in_HSE06": {"columns": "x | Q in u½Å | the cell's energy in eV above its own minimum, of O_i–O_i(+2) | of O_i–O_i(+1). Brackets mark a point that the curve leaves out, as one charge's electrons are changing their state there or before it, and a dash one that wasn't obtained.", "points": ["-0.57 | -1.43 | 2.676 | (4.626)", "-0.47 | -1.16 | 1.455 | (3.410)", "-0.34 | -0.84 | 0.617 | (2.568)", "-0.28 | -0.70 | 0.382 | (2.326)", "0.00 | 0.00 | 0.000 | (1.794)", "0.20 | 0.50 | 0.086 | 1.413", "0.40 | 1.00 | 0.252 | 0.838", "0.60 | 1.50 | 0.438 | 0.370", "0.80 | 2.00 | 0.647 | 0.091", "1.00 | 2.49 | 0.903 | 0.000", "1.25 | 3.11 | 1.323 | 0.133", "1.53 | 3.81 | 1.963 | 0.591", "1.82 | 4.54 | 2.818 | 1.385", "2.14 | 5.34 | (3.951) | 2.578"]}, "host_crystal": {"primitive_cell_Å": ["3.0779 0.0000 0.0000", "-1.5390 2.6655 0.0000", "0.0000 0.0000 10.0772"], "supercell_matrix": [[0, 4, 0], [2, -1, -1], [-5, -2, 0]], "nearest_image_Å": 12.3, "means_over_directions_in_r²SCAN": {"optical_permittivity": 6.64, "static_permittivity": 10.0, "mean_longitudinal_optical_phonon_meV": 121}, "masses_of_one_band_and_valley_in_HSE06": {"electron": {"density_of_states": 0.35, "harmonic_mean": 0.34}, "hole": {"density_of_states": 1.6, "harmonic_mean": 0.68}}}, "notes_on_the_results": {"notes_with_values_in_HSE06_unless_they_name_another_method": ["The search for starts, in HSE06 or r²SCAN, met a state well under its own lowest O_i–O_i(+2), at this charge or another, in which the host had rearranged further or another defect had formed. That state wasn't taken as a start.", "O_i–O_i(+1) is never the lowest charge (a negative U), by at least 0.20 eV: +2 and 0 are equal at 0.54 eV from the valence band's edge.", "In HSE06, DD-r²SCAN and r²SCAN the range of the electron's barrier includes an extension from a point at which two orbitals seem to mix, which tends to be too high.", "In HSE06, DD-r²SCAN, HISS and r²SCAN the carrier changes its orbital on the defect between the minima. The curves keep to one orbital, so barriers beyond that change are less sure.", "In HISS the level stops moving along the line before it reaches the conduction band. An excited state, which an extended curve may follow, or other motions could still take it there, so this doesn't show that electrons are captured slowly."]}, "run_times": ["HSE06 relaxation and search for lower electronic states in our DFT code, 3 runs (162 atoms): 25 to 37 s each on one H100.", "HSE06 in our DFT code: both charges' relaxations, the points of both curves, and the searches for lower electronic states (162 atoms): 220 s on one H100.", "HSE06 relaxation of the perfect supercell, and band edges in the primitive cell, in our DFT code (160 atoms): 17 s on one H200.", "HSE06 electron–phonon couplings with the band edges in our DFT code (162 atoms): 143 s on one H100.", "DD-r²SCAN in our DFT code: both charges' relaxations, the points of both curves, and the searches for lower electronic states (162 atoms): 306 s on one H100.", "DD-r²SCAN relaxation of the perfect supercell, and band edges in the primitive cell, in our DFT code (160 atoms): 22 s on one H200.", "HISS in our DFT code: both charges' relaxations, the points of both curves, and the searches for lower electronic states (162 atoms): 269 s on one H100.", "HISS relaxation of the perfect supercell, and band edges in the primitive cell, in our DFT code (160 atoms): 24 s on one H200.", "r²SCAN in our DFT code: both charges' relaxations, the points of both curves, and the searches for lower electronic states (162 atoms): 1,700 s on 32 vCPUs (AMD EPYC 9755).", "r²SCAN relaxation of the perfect supercell, and band edges in the primitive cell, in our DFT code (160 atoms): 27 s on 32 vCPUs (AMD EPYC)."]}